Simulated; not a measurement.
{"formula": "Na2MgH4", "space_group": "I4_1/acd", "property": "lattice thermal conductivity", "of": {"temperature_K": 600}, "method": {"name": "the phonons' Boltzmann equation by relaxation times, with three-phonon and isotope scattering, and wave-like tunnelling between branches, on forces from r²SCAN", "program": "The DFT code and phono3py 4.13, with our own scripts for the force constants", "known_error": "In our tests near 300 K, some in PBEsol, crystals that were too anharmonic for this method or had imaginary modes came out at 0.3 to 4 times the measured value."}, "notes": ["The crystal is taken as perfectly ordered, and any mixing of its elements on one kind of site, as in a solid solution, would usually lower the conductivity, and greatly if their masses differ widely.", "Hydrogen's zero-point motion is large, and its effect on the force constants is left out. An element's sites are numbered in the order in which the structure lists them.", "Wavevectors q are in the reciprocal axes of the conventional cell.", "The remaining notes are on the crystal's structure and ground state.", "The gap in r²SCAN is typically 20 to 30% too narrow, by our tests."], "caution": "Some of these results are doubtful; see the notes after them.", "values": {"conductivity_W_per_m_K": null}, "structure": {"origin_choice": 2, "cell": {"a": 5.261, "c": 24.54}, "sites": [["Na", "16d", 0, 0.25, 0.0492], ["Mg", "8a", 0, 0.25, 0.375], ["H", "16d", 0, 0.25, 0.2935], ["H", "16f", 0.1938, 0.4438, 0.125]], "relaxed_in": "r²SCAN", "starting_structure": "a calculated one from the Alexandria database"}, "ground_state": {"method": "r²SCAN", "program": "dft", "energy_above_hull_meV_per_atom": 9, "magnetic_order": "none"}, "notes_on_the_results": {"notes": ["The conductivity isn't settled, since the fitted force constants give imaginary phonons, among them one of 29i cm⁻¹ at the zone-boundary point q = (0, 0, 1) (in the Brillouin zone of I4_1/acd), moving the atoms mostly perpendicular to c, with 64% of its kinetic energy on Na and 36% on H (24% on H1 and 12% on H2), so the crystal may be unstable at 0 K in this method, though the error from the fit or the k-points can be as large in a soft mode.", "With the imaginary modes simply left out, phono3py gives 2.0 W/(m K) at 600 K, as a mean over directions, with principal values from 1.9 to 2.2. That is by relaxation times and tunnelling, and without four-phonon scattering. It may be far off, and counts as no value. In our test in DFT, five real crystals with modes of up to 110i cm⁻¹ came out at 0.3 to 1.9 times their measured conductivities.", "Its harmonic spectrum, by frozen waves, leaves it unsettled whether any mode is imaginary. The lowest came out at 33i cm⁻¹ at the zone-boundary point q = (0, 0, 1)."]}, "run_times": {"this_property": ["Drawing of randomly displaced supercells: 3 s on 4 vCPUs (AMD EPYC).", "r²SCAN single point, 54 runs: from 11 s (84 atoms, 12 k-points) to 42 s (140 atoms, 8 k-points) on 16 vCPUs, summing to 20 min.", "r²SCAN DFPT permittivity and Born charges with their ground state (28 atoms, 25 k-points, further k-points of its own for the field's response): 20 s on 16 vCPUs (Intel Xeon).", "phono3py, harmonic phonons, after a fit of force constants to given forces (28 atoms, 150 q-points): 68 s on 16 vCPUs (Intel Xeon).", "phono3py, phonon Boltzmann transport by relaxation times with three-phonon scattering, after a fit of force constants to given forces (28 atoms, 150 q-points): 1.7 min on 16 vCPUs (Intel Xeon).", "Together these used 6.2 vCPU-hours."]}}